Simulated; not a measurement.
{"property": "energy of a planar fault", "host": "CdTe", "host_structure": "zinc-blende", "fault": "coherent twin boundary on (1 1 1)", "condition": "−2% of biaxial strain", "series": ["The coherent twin boundary on (1 1 1) in zinc-blende CdTe, by biaxial strain"], "definition": "The energy is the excess over the perfect crystal, for each unit of the fault's area. The twin is a rotated one, which keeps the crystal's polarity. The strain lies in the fault's plane, and the crystal is free along the normal.", "method": "r²SCAN, with plane waves and PAW, in a periodic cell of 36 atoms with no vacuum, and two boundaries in its 69 Å. The stacking defines the structure, so none was searched for. The atoms and the cell relaxed along the normal, keeping the threefold symmetry. The plane waves faded out smoothly about a cutoff of 390 eV, with Gaussian smearing of 0.01 eV, and energies are taken to zero width. It was relaxed on 6×6×1 k-points, and its energy is on 10×10×1. The DFT code's search for lower electronic states ran on each final structure, and included magnetic ones. HSE06, PBEsol and LDA repeated it as single points on r²SCAN's structures, at 300, 300 and 300 eV. The structures were scaled by 0.990 for PBEsol and 0.977 for LDA, which brings the pure host to that functional's own volume. HSE06 took the coarser mesh, and its energies add r²SCAN's change from that to the finer one. TASK gave band edges alone. There is no spin–orbit coupling, and no vibration or temperature. Neighbours are listed out to 3.46 Å, or to 1.22 times the nearest one's distance if that is more.", "known_errors": "Against measured intrinsic, I2 and single Shockley faults in 20 semiconductors, the median error was 10% (6 mJ/m²) in r²SCAN, 11% in HSE06, 18% in PBEsol and 29% in LDA. r²SCAN missed by a factor of 1.7 to 4.6 in ZnO, where it was low, and in GaN, InN, BeO, ZnS and ZnSe, where it was high. Other stackings' energies weren't checked. Cells half as long again moved 14 faults' energies by 1.2 mJ/m² (0.5%) on average, and at most by 9 (2.5%). The effect of strain or of carriers hasn't been checked against measurements.", "fault_energy_mJ_per_m2": {"r2SCAN": 3.4, "HSE06": 3.6, "PBEsol": 4.5, "LDA": 5.1}, "agreement": "The methods agree on the sign. They span 1.7, or 41% of their mean size.", "band_edges": {"about": "These are one-electron levels of the repeated cell, with no exciton. Each shift is from the perfect crystal's edge, aligned by the atoms' potentials midway between faults, and a narrowing over the gap means that the bands overlap. r²SCAN looked for the edges at the crystal's valleys and along lines of the plane's zone, and the other functionals took its best k-points, which are in the cell's first two reciprocal vectors. A share is a level's within 4 Å of a fault's middle, where 22% of the atoms lie. A level that the fault binds weakly or repels depends on the faults' spacing, and on the field that their steps of potential leave between them. A shift away from the gap comes from the repetition, and a lone fault has none. Against 12 measured falls of an exciton's energy at stacking faults, HSE06's narrowing had a median error of 23% (0.03 eV). It was within 15% for six of seven faults in 4H-SiC and 78% too large for the (4,1) fault, and 31 to 52% too small in GaN, ZnO and GaAs. Other boundaries' levels weren't checked. Cells half as long again moved five narrowings by 0.02 eV (14%) on average, and more than doubled 3C-SiC's, which is polar.", "HSE06": {"perfect_gap_eV": 1.505, "narrowing_eV": -0.002, "last_filled_level": {"shift_eV": 0.002, "share_near_a_fault": 0.24, "k_in_the_plane": [0.0, 0.0]}, "first_empty_level": {"shift_eV": 0.004, "share_near_a_fault": 0.21, "k_in_the_plane": [0.0, 0.0]}}, "r2SCAN": {"perfect_gap_eV": 1.162, "narrowing_eV": -0.003, "last_filled_level": {"shift_eV": 0.002, "share_near_a_fault": 0.24, "k_in_the_plane": [0.0, 0.0]}, "first_empty_level": {"shift_eV": 0.005, "share_near_a_fault": 0.21, "k_in_the_plane": [0.0, 0.0]}}, "TASK": {"perfect_gap_eV": 1.969, "narrowing_eV": -0.003, "last_filled_level": {"shift_eV": 0.002, "share_near_a_fault": 0.24, "k_in_the_plane": [0.0, 0.0]}, "first_empty_level": {"shift_eV": 0.005, "share_near_a_fault": 0.21, "k_in_the_plane": [0.0, 0.0]}}, "agreement_on_the_narrowing": "Every method is within 0.01 of zero."}, "rise_in_an_electron's_potential_energy_across_the_fault_towards_the_cation_face_eV": {"r2SCAN": 0.001, "HSE06": 0.002, "PBEsol": -0.001, "LDA": -0.004}, "at_the_fault_r2SCAN": {"energy_for_each_cell_of_the_plane_meV": 3.8, "area_of_that_cell_ang2": 17.88, "on_the_coarser_mesh_mJ_per_m2": 3.3, "expansion_along_the_normal_ang": 0.007, "layers_by_cubic_or_hexagonal_stacking": "cccchcccccccchcccc", "nearest_inequivalent_atoms": [{"element": "Cd", "height_ang": -5.27, "stacking": "cubic", "neighbours_ang": "3 Te at 2.815, 1 Te at 2.829", "bader_charge_e": 0.61}, {"element": "Te", "height_ang": -2.44, "stacking": "cubic", "neighbours_ang": "3 Cd at 2.816, 1 Cd at 2.829", "bader_charge_e": -0.62}, {"element": "Cd", "height_ang": -1.42, "stacking": "hexagonal", "neighbours_ang": "3 Te at 2.816, 1 Te at 2.833", "bader_charge_e": 0.61}, {"element": "Te", "height_ang": 1.42, "stacking": "hexagonal", "neighbours_ang": "3 Cd at 2.815, 1 Cd at 2.833", "bader_charge_e": -0.62}, {"element": "Cd", "height_ang": 2.44, "stacking": "cubic", "neighbours_ang": "3 Te at 2.815, 1 Te at 2.828", "bader_charge_e": 0.62}, {"element": "Te", "height_ang": 5.26, "stacking": "cubic", "neighbours_ang": "3 Cd at 2.815, 1 Cd at 2.828", "bader_charge_e": -0.61}]}, "perfect_crystal_r2SCAN": {"space_group": "F-43m (216)", "unstrained_cell_to_which_the_indices_refer": {"a_ang": 6.558, "b_ang": 6.558, "c_ang": 6.558, "alpha": 90.0, "beta": 90.0, "gamma": 90.0}, "bulk_modulus_at_fixed_shape_and_sites_GPa": 40, "unstrained_gap_eV": 1.17, "stress_xx_yy_zz_GPa_tension_positive": [-1.5, -1.5, 0.0], "atoms": [{"element": "Te", "neighbours_ang": "3 Cd at 2.815, 1 Cd at 2.829", "bader_charge_e": -0.61}, {"element": "Cd", "neighbours_ang": "3 Te at 2.815, 1 Te at 2.829", "bader_charge_e": 0.61}]}, "structure_r2SCAN": {"space_group": "P6_3mc (186)", "cell_ang": [[4.544, 0.0, 0.0], [2.272, 3.935, 0.0], [0.0, 0.0, 69.289]], "atoms_ang": ["Cd 0.000 0.000 -0.007", "Te 0.000 0.000 2.822", "Cd 4.544 2.624 3.842", "Te 4.544 2.624 6.671", "Cd 2.272 1.312 7.690", "Te 2.272 1.312 10.519", "Cd 0.000 0.000 11.539", "Te 0.000 0.000 14.368", "Cd 4.544 2.624 15.390", "Te 4.544 2.624 18.223", "Cd 0.000 0.000 19.243", "Te 0.000 0.000 22.071", "Cd 2.272 1.312 23.091", "Te 2.272 1.312 25.920", "Cd 4.544 2.624 26.940", "Te 4.544 2.624 29.769", "Cd 0.000 0.000 30.788", "Te 0.000 0.000 33.618", "Cd 2.272 1.312 34.637", "Te 2.272 1.312 37.466", "Cd 4.544 2.624 38.486", "Te 4.544 2.624 41.315", "Cd 0.000 0.000 42.335", "Te 0.000 0.000 45.164", "Cd 2.272 1.312 46.183", "Te 2.272 1.312 49.012", "Cd 4.544 2.624 50.034", "Te 4.544 2.624 52.868", "Cd 2.272 1.312 53.887", "Te 2.272 1.312 56.716", "Cd 0.000 0.000 57.735", "Te 0.000 0.000 60.564", "Cd 4.544 2.624 61.584", "Te 4.544 2.624 64.413", "Cd 2.272 1.312 65.433", "Te 2.272 1.312 68.262"]}, "run_times": ["r²SCAN relaxation of the perfect crystal, in the DFT code (2 atoms): 9 s on 8 vCPUs (AMD EPYC).", "r²SCAN relaxation of a fault, with single points of it and of the perfect crystal, in the DFT code (36 atoms): 298 s on 16 vCPUs (Intel Xeon 6975P-C).", "HSE06 single points on r²SCAN's structures, in the DFT code (36 atoms): 526 s on 16 vCPUs (AMD EPYC).", "PBEsol search for the perfect crystal's volume, in the DFT code (2 atoms): 4 s on 8 vCPUs (AMD EPYC).", "PBEsol single points on r²SCAN's structures, in the DFT code (36 atoms): 182 s on 16 vCPUs (Intel Xeon).", "LDA search for the perfect crystal's volume, in the DFT code (2 atoms): 3 s on 8 vCPUs (AMD EPYC).", "LDA single points on r²SCAN's structures, in the DFT code (36 atoms): 152 s on 16 vCPUs (Intel Xeon).", "TASK single points on r²SCAN's structures, in the DFT code (36 atoms): 249 s on 16 vCPUs (AMD EPYC)."]}